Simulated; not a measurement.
{"formula": "Ba8P3NBr4", "space_group": "R-3m", "property": "relaxed structure and formation energy", "method": {"name": "r²SCAN+rVV10", "program": "dft"}, "notes": ["A learned potential took the relaxation's first steps, and DFT finished it. No distortion of lower symmetry was looked for, except any that an order of spins or orbitals brings, so the crystal may be unstable against one.", "The hull is built from a list of measured and predicted phases of these elements, in the same method. Most of those were relaxed by a learned potential and then loosely by DFT, which in a few left the potential's cell as it was.", "A label such as Ba1 counts that element's sites, in the structure's order.", "Our list of phases has no other structure of this formula, so none was compared.", "The gap in r²SCAN+rVV10 is typically 20 to 30% too narrow, by our tests."], "caution": "Some of these results are doubtful; see the notes after them.", "structure": {"cell": {"a": 9.076, "c": 23.511}, "sites": [["Ba", "6c", 0, 0, 0.2388], ["Ba", "18h", 0.1553, 0.8447, 0.5677], ["P", "9d", 0.5, 0, 0.5], ["N", "3b", 0, 0, 0.5], ["Br", "3a", 0, 0, 0], ["Br", "9e", 0.5, 0, 0]], "relaxed_in": "r²SCAN+rVV10", "before_relaxation": {"source": "a calculated one from the Alexandria database", "space_group": "R-3m", "cell": {"a": 9.181, "c": 24.005}, "sites": [["Ba", "6c", 0, 0, 0.2379], ["Ba", "18h", 0.1563, 0.8437, 0.5669], ["P", "9d", 0.5, 0, 0.5], ["N", "3b", 0, 0, 0.5], ["Br", "3a", 0, 0, 0], ["Br", "9e", 0.5, 0, 0]]}}, "values": {"formation_energy_eV_per_atom": -1.726, "energy_above_hull_meV_per_atom": 36, "cohesive_energy_eV_per_atom": 4.17, "band_gap_eV": 1.24, "density_g_per_cm3": 4.53, "volume_Å3_per_atom": 34.94, "magnetic_order": "none", "dimensions_of_bonding": 3, "is_polar": false, "nearest_neighbours_Å": {"Ba–N": 2.91, "Ba–P": 3.12, "Ba–Br": 3.44}, "neighbours": {"Ba1": "3 P at 3.12 Å and 3 Br at 3.44 Å [BaP₃Br₃ octahedron, angles 83 to 93°]", "Ba2": "1 N at 2.91 Å, 2 P at 3.15 Å and 3 Br (2 at 3.44 and 1 at 3.64 Å) [BaNP₂Br₃ octahedron, angles 80 to 97°]", "P": "6 Ba (2 at 3.12 and 4 at 3.15 Å)", "N": "6 Ba at 2.91 Å", "Br1": "6 Ba at 3.64 Å", "Br2": "6 Ba at 3.44 Å"}, "lowest_mixture_of_other_formulas": [{"formula": "Ba2PBr", "space_group": "R-3m", "share_of_atoms": 0.75, "formation_energy_eV_per_atom": -1.852, "structure_is_by_analogy": true}, {"formula": "Ba2NBr", "space_group": "R-3m", "share_of_atoms": 0.25, "formation_energy_eV_per_atom": -1.494, "structure_is_from": "the Materials Project"}], "energy_above_that_mixture_meV_per_atom": 36}, "notes_on_the_results": {"notes": ["Through its 3 P and 3 Br, Ba1 shares edges with 12 Ba, and corners with 6 Ba (Ba–P/Br–Ba 180°). Through its 2 P, 1 N and 3 Br, Ba2 shares edges with 12 Ba, and corners with 6 Ba (Ba–N/P/Br–Ba 180°).", "The formation energy is relative to bcc Ba, black P (measured enthalpies usually start from red P or else from white P, which lies higher), N₂ molecules and solid Br₂.", "No moments survive from a start with parallel spins.", "Whether the band gap is direct is left open, since the calculated cell is nearly 4 copies of a smaller one, whose bands it folds together."], "on_the_method": {"known_error": "On compounds with a large volume per atom in our tests, it missed measured formation enthalpies by 0.06 eV per atom and volumes by 1.7% on average. Its competing phases and elements may have used any of our builds. Put on one zero, their energies agreed within 0.13 meV per atom in nine of ten, but about one magnetic run in fifty ended in another state."}}, "run_times": {"relaxation_and_ground_state": ["The learned potential PET-MAD, first guess at the structure, which DFT may not use (16 atoms): 13 s on 4 vCPUs (AMD EPYC).", "r²SCAN+rVV10 single point, 2 runs (16 atoms): 16 s (4×4×4 k-mesh) and 18 s (16 k-points, spin-polarised) on 4 vCPUs (Intel Xeon).", "r²SCAN+rVV10 relaxation (16 atoms, 16 k-points, 6 steps): 10 s on 16 vCPUs (Intel Xeon).", "r²SCAN+rVV10 single point with band energies (16 atoms, 16 k-points, bands at 28 k-points): 10 s on 16 vCPUs (Intel Xeon).", "r²SCAN+rVV10 single point with band energies (16 atoms, 16 k-points, bands at 3 k-points): 9 s on 4 vCPUs (Intel Xeon).", "Together these used 9.1 vCPU-minutes."]}}